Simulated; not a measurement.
{"series": "The ions of MoClX, in the gas", "what_changes": "the ligand X", "about": "These values are gathered from the members' own records, and the series may have further members that aren't given here. A pair of members is compared in the methods that have both. The methods disagree on it if two put it in opposite orders, each by more than any stated margin, and it's otherwise too close to tell if one is within that margin. Signs are counted likewise. A percentage is null where the mean size is within the margin. Agreement between methods doesn't show that they're right.", "quantities": [{"quantity": "the vertical ionisation energy, in eV", "methods_and_checks": ["Single points in PySCF, in a triple-zeta basis with diffuse functions (quadruple zeta for CCSD(T)), on ωB97X-D3(BJ) structures, with a shared spin–orbit shift and, unless the value is vertical, zero-point energy. A member may never have been made. The check that follows covers only the members that are marked as within it. On 24 measured vertical ionisation energies of transition metals' compounds (d⁰ and d¹⁰ halides and oxides, metallocenes and two carbonyls), ωB97M-V is off by a mean of 0.22 eV (2.3%), which passes the limit of 5% that was set beforehand, as do its trends."], "members": [{"member": "MoCpCl (X = Cp)", "ωB97M-V": 6.81, "PBE0-D3(BJ)": 6.67, "r²SCAN-D4": 6.65, "B2GP-PLYP-D3(BJ)": 6.78, "CCSD(T)": 6.81}, {"member": "MoHCl (X = H)", "ωB97M-V": 8.57, "PBE0-D3(BJ)": 8.66, "r²SCAN-D4": 8.73, "B2GP-PLYP-D3(BJ)": 8.61, "CCSD(T)": 8.67}, {"member": "MoMeCl (X = Me)", "ωB97M-V": 8.1, "PBE0-D3(BJ)": 8.17, "r²SCAN-D4": 8.24, "B2GP-PLYP-D3(BJ)": 8.16, "CCSD(T)": 8.23}, {"member": "MoEtCl (X = Et)", "note": "MoEtCl has 1 further Mo–H contact at a bonding distance (2.01 Å).", "ωB97M-V": 7.77, "PBE0-D3(BJ)": 7.86, "r²SCAN-D4": 7.94, "B2GP-PLYP-D3(BJ)": 7.85, "CCSD(T)": 7.93}, {"member": "MoFCl (X = F)", "note": "In r²SCAN-D4, MoFCl⁺ at the neutral's structure slid away from the electronic state that it started in.", "ωB97M-V": 8.89, "PBE0-D3(BJ)": 8.97, "r²SCAN-D4": 8.83, "B2GP-PLYP-D3(BJ)": 8.93, "CCSD(T)": 9.02}, {"member": "MoCl2 (X = Cl)", "ωB97M-V": 8.88, "PBE0-D3(BJ)": 8.83, "r²SCAN-D4": 8.67, "B2GP-PLYP-D3(BJ)": 8.73, "CCSD(T)": 8.78}, {"member": "MoClBr (X = Br)", "ωB97M-V": 8.8, "PBE0-D3(BJ)": 8.69, "r²SCAN-D4": 8.53, "B2GP-PLYP-D3(BJ)": 8.59, "CCSD(T)": 8.65}, {"member": "MoClI (X = I)", "ωB97M-V": 8.59, "PBE0-D3(BJ)": 8.44, "r²SCAN-D4": 8.27, "B2GP-PLYP-D3(BJ)": 8.35, "CCSD(T)": 8.37}, {"member": "MoCl(NH2) (X = NH2, amido)", "ωB97M-V": 8.02, "PBE0-D3(BJ)": 8.07, "r²SCAN-D4": 8.12, "B2GP-PLYP-D3(BJ)": 8.08, "CCSD(T)": 8.13}, {"member": "MoCl(NMe2) (X = NMe2, dimethylamido)", "note": "In the reference determinant of B2GP-PLYP-D3(BJ), MoCl(NMe2)⁺ at the neutral's structure is a mixture of spins (⟨S²⟩ is 4.18, against 3.75 for a pure quartet), which makes B2GP-PLYP-D3(BJ) less sure.", "ωB97M-V": 7.48, "PBE0-D3(BJ)": 7.49, "r²SCAN-D4": 7.54, "B2GP-PLYP-D3(BJ)": 7.66, "CCSD(T)": 7.6}, {"member": "MoCl(OH) (X = OH, hydroxo)", "ωB97M-V": 8.28, "PBE0-D3(BJ)": 8.31, "r²SCAN-D4": 8.25, "B2GP-PLYP-D3(BJ)": 8.26, "CCSD(T)": 8.34}, {"member": "MoCl(OMe) (X = OMe, methoxo)", "ωB97M-V": 7.91, "PBE0-D3(BJ)": 7.9, "r²SCAN-D4": 7.81, "B2GP-PLYP-D3(BJ)": 7.82, "CCSD(T)": 7.91}, {"member": "MoCl(OEt) (X = OEt, ethoxo)", "ωB97M-V": 7.78, "PBE0-D3(BJ)": 7.76, "r²SCAN-D4": 7.66, "B2GP-PLYP-D3(BJ)": 7.69, "CCSD(T)": 7.77}], "agreement": {"margin": 0.05, "all methods": {"on_each_member's_sign": {"agree": 13, "disagree": 0}, "on_each_pair's_order": {"agree": 68, "disagree": 3, "too_close_to_tell": 7}}, "PBE0-D3(BJ) against ωB97M-V": {"on_each_member's_sign": {"agree": 13, "disagree": 0}, "on_each_pair's_order": {"agree": 73, "disagree": 0, "too_close_to_tell": 5}, "mean_difference": -0.00462, "mean_absolute_difference_as_percent_of_the_mean_size": 0.9, "mean_absolute_difference_in_changes_between_members_as_percent_of_their_mean_size": 14.1}, "r²SCAN-D4 against ωB97M-V": {"on_each_member's_sign": {"agree": 13, "disagree": 0}, "on_each_pair's_order": {"agree": 69, "disagree": 3, "too_close_to_tell": 6}, "mean_difference": -0.0492, "mean_absolute_difference_as_percent_of_the_mean_size": 1.8, "mean_absolute_difference_in_changes_between_members_as_percent_of_their_mean_size": 27.9}, "B2GP-PLYP-D3(BJ) against ωB97M-V": {"on_each_member's_sign": {"agree": 13, "disagree": 0}, "on_each_pair's_order": {"agree": 72, "disagree": 0, "too_close_to_tell": 6}, "mean_difference": -0.0285, "mean_absolute_difference_as_percent_of_the_mean_size": 1.2, "mean_absolute_difference_in_changes_between_members_as_percent_of_their_mean_size": 20.2}, "CCSD(T) against ωB97M-V": {"on_each_member's_sign": {"agree": 13, "disagree": 0}, "on_each_pair's_order": {"agree": 72, "disagree": 0, "too_close_to_tell": 6}, "mean_difference": 0.0254, "mean_absolute_difference_as_percent_of_the_mean_size": 1.2, "mean_absolute_difference_in_changes_between_members_as_percent_of_their_mean_size": 19.2}}}, {"quantity": "the adiabatic ionisation energy, in eV", "methods_and_checks": ["Single points in PySCF, in a triple-zeta basis with diffuse functions (quadruple zeta for CCSD(T)), on ωB97X-D3(BJ) structures, with a shared spin–orbit shift and, unless the value is vertical, zero-point energy. A member may never have been made. Each ion has the lowest form that any start reached. Other isomers weren't searched for, and may lie lower. The check that follows covers only the members that are marked as within it. On 23 measured adiabatic ionisation energies of transition metals' compounds (small oxides, carbonyls, Cp compounds and three monofluorides), ωB97M-V is off by a mean of 0.22 eV (2.9%), which passes the limit of 5% that was set beforehand, as do its trends."], "members": [{"member": "MoCpCl (X = Cp)", "ωB97M-V": 6.64, "PBE0-D3(BJ)": 6.5, "r²SCAN-D4": 6.48, "B2GP-PLYP-D3(BJ)": 6.59, "CCSD(T)": 6.62}, {"member": "MoHCl (X = H)", "note": "MoHCl⁺ has 1 stretched or broken Mo–H bond (3.12 Å) and 1 new Cl–H contact at a bonding distance (1.29 Å). So this value isn't comparable with an intact ion's.", "ωB97M-V": 8.05, "PBE0-D3(BJ)": 8.11, "r²SCAN-D4": 8.33, "B2GP-PLYP-D3(BJ)": 8.09, "CCSD(T)": 8.09}, {"member": "MoMeCl (X = Me)", "ωB97M-V": 7.97, "PBE0-D3(BJ)": 8.02, "r²SCAN-D4": 8.08, "B2GP-PLYP-D3(BJ)": 8.01, "CCSD(T)": 8.09}, {"member": "MoEtCl (X = Et)", "note": "MoEtCl has 1 further Mo–H contact at a bonding distance (2.01 Å).", "ωB97M-V": 7.62, "PBE0-D3(BJ)": 7.64, "r²SCAN-D4": 7.61, "B2GP-PLYP-D3(BJ)": 7.63, "CCSD(T)": 7.74}, {"member": "MoFCl (X = F)", "ωB97M-V": 8.75, "PBE0-D3(BJ)": 8.74, "r²SCAN-D4": 8.64, "B2GP-PLYP-D3(BJ)": 8.67, "CCSD(T)": 8.71}, {"member": "MoCl2 (X = Cl)", "ωB97M-V": 8.69, "PBE0-D3(BJ)": 8.64, "r²SCAN-D4": 8.52, "B2GP-PLYP-D3(BJ)": 8.56, "CCSD(T)": 8.62}, {"member": "MoClBr (X = Br)", "ωB97M-V": 8.61, "PBE0-D3(BJ)": 8.53, "r²SCAN-D4": 8.41, "B2GP-PLYP-D3(BJ)": 8.43, "CCSD(T)": 8.52}, {"member": "MoClI (X = I)", "ωB97M-V": 8.49, "PBE0-D3(BJ)": 8.36, "r²SCAN-D4": 8.24, "B2GP-PLYP-D3(BJ)": 8.23, "CCSD(T)": 8.32}, {"member": "MoCl(NH2) (X = NH2, amido)", "ωB97M-V": 7.67, "PBE0-D3(BJ)": 7.66, "r²SCAN-D4": 7.59, "B2GP-PLYP-D3(BJ)": 7.64, "CCSD(T)": 7.7}, {"member": "MoCl(NMe2) (X = NMe2, dimethylamido)", "ωB97M-V": 6.9, "PBE0-D3(BJ)": 6.86, "r²SCAN-D4": 6.79, "B2GP-PLYP-D3(BJ)": 6.87, "CCSD(T)": 6.9}, {"member": "MoCl(OH) (X = OH, hydroxo)", "ωB97M-V": 7.9, "PBE0-D3(BJ)": 7.89, "r²SCAN-D4": 7.8, "B2GP-PLYP-D3(BJ)": 7.8, "CCSD(T)": 7.86}, {"member": "MoCl(OMe) (X = OMe, methoxo)", "ωB97M-V": 7.45, "PBE0-D3(BJ)": 7.41, "r²SCAN-D4": 7.31, "B2GP-PLYP-D3(BJ)": 7.28, "CCSD(T)": 7.35}, {"member": "MoCl(OEt) (X = OEt, ethoxo)", "ωB97M-V": 7.34, "PBE0-D3(BJ)": 7.3, "r²SCAN-D4": 7.19, "B2GP-PLYP-D3(BJ)": 7.17, "CCSD(T)": 7.25}], "agreement": {"margin": 0.05, "all methods": {"on_each_member's_sign": {"agree": 13, "disagree": 0}, "on_each_pair's_order": {"agree": 75, "disagree": 1, "too_close_to_tell": 2}}, "PBE0-D3(BJ) against ωB97M-V": {"on_each_member's_sign": {"agree": 13, "disagree": 0}, "on_each_pair's_order": {"agree": 77, "disagree": 0, "too_close_to_tell": 1}, "mean_difference": -0.0323, "mean_absolute_difference_as_percent_of_the_mean_size": 0.7, "mean_absolute_difference_in_changes_between_members_as_percent_of_their_mean_size": 8.8}, "r²SCAN-D4 against ωB97M-V": {"on_each_member's_sign": {"agree": 13, "disagree": 0}, "on_each_pair's_order": {"agree": 76, "disagree": 1, "too_close_to_tell": 1}, "mean_difference": -0.0838, "mean_absolute_difference_as_percent_of_the_mean_size": 1.8, "mean_absolute_difference_in_changes_between_members_as_percent_of_their_mean_size": 18.5}, "B2GP-PLYP-D3(BJ) against ωB97M-V": {"on_each_member's_sign": {"agree": 13, "disagree": 0}, "on_each_pair's_order": {"agree": 77, "disagree": 0, "too_close_to_tell": 1}, "mean_difference": -0.0854, "mean_absolute_difference_as_percent_of_the_mean_size": 1.3, "mean_absolute_difference_in_changes_between_members_as_percent_of_their_mean_size": 13.9}, "CCSD(T) against ωB97M-V": {"on_each_member's_sign": {"agree": 13, "disagree": 0}, "on_each_pair's_order": {"agree": 76, "disagree": 0, "too_close_to_tell": 2}, "mean_difference": -0.0238, "mean_absolute_difference_as_percent_of_the_mean_size": 0.9, "mean_absolute_difference_in_changes_between_members_as_percent_of_their_mean_size": 12.5}}}, {"quantity": "the adiabatic electron affinity, in eV", "methods_and_checks": ["Single points in PySCF, in a triple-zeta basis with diffuse functions (quadruple zeta for CCSD(T)), on ωB97X-D3(BJ) structures, with a shared spin–orbit shift and, unless the value is vertical, zero-point energy. A member may never have been made. Each ion has the lowest form that any start reached. Other isomers weren't searched for, and may lie lower. The check that follows covers only the members that are marked as within it. On 36 measured adiabatic electron affinities of transition metals' compounds (mostly oxides and carbonyls, with only two halides), ωB97M-V is off by a mean of 0.20 eV (9.8%), which passes the limit of 12% that was set beforehand, as do its trends."], "members": [{"member": "MoCpCl (X = Cp)", "ωB97M-V": 0.92, "PBE0-D3(BJ)": 0.74, "r²SCAN-D4": 0.75, "B2GP-PLYP-D3(BJ)": 0.99, "CCSD(T)": 1.02}, {"member": "MoHCl (X = H)", "ωB97M-V": 1.75, "PBE0-D3(BJ)": 1.77, "r²SCAN-D4": 1.75, "B2GP-PLYP-D3(BJ)": 1.74, "CCSD(T)": 1.86}, {"member": "MoMeCl (X = Me)", "ωB97M-V": 1.48, "PBE0-D3(BJ)": 1.48, "r²SCAN-D4": 1.42, "B2GP-PLYP-D3(BJ)": 1.47, "CCSD(T)": 1.6}, {"member": "MoEtCl (X = Et)", "note": "MoEtCl has 1 further Mo–H contact at a bonding distance (2.01 Å). MoEtCl⁻ has 1 stretched or broken Mo–H bond (3.39 Å). So this value isn't comparable with an intact ion's.", "ωB97M-V": 1.06, "PBE0-D3(BJ)": 1.05, "r²SCAN-D4": 1.01, "B2GP-PLYP-D3(BJ)": 1.04, "CCSD(T)": 1.13}, {"member": "MoFCl (X = F)", "ωB97M-V": 1.84, "PBE0-D3(BJ)": 1.91, "r²SCAN-D4": 1.87, "B2GP-PLYP-D3(BJ)": 1.89, "CCSD(T)": 1.97}, {"member": "MoCl2 (X = Cl)", "ωB97M-V": 2.35, "PBE0-D3(BJ)": 2.38, "r²SCAN-D4": 2.34, "B2GP-PLYP-D3(BJ)": 2.36, "CCSD(T)": 2.45}, {"member": "MoClBr (X = Br)", "ωB97M-V": 2.47, "PBE0-D3(BJ)": 2.49, "r²SCAN-D4": 2.44, "B2GP-PLYP-D3(BJ)": 2.46, "CCSD(T)": 2.57}, {"member": "MoClI (X = I)", "ωB97M-V": 2.64, "PBE0-D3(BJ)": 2.62, "r²SCAN-D4": 2.57, "B2GP-PLYP-D3(BJ)": 2.59, "CCSD(T)": 2.69}, {"member": "MoCl(NH2) (X = NH2, amido)", "note": "The quartet of MoCl(NH2)⁻ lies too close to its sextet to be sure of its spin.", "ωB97M-V": 1.13, "PBE0-D3(BJ)": 1.14, "r²SCAN-D4": 1.1, "B2GP-PLYP-D3(BJ)": 1.12, "CCSD(T)": 1.2}, {"member": "MoCl(NMe2) (X = NMe2, dimethylamido)", "note": "The quartet of MoCl(NMe2)⁻ lies too close to its sextet to be sure of its spin.", "ωB97M-V": 1.07, "PBE0-D3(BJ)": 1.07, "r²SCAN-D4": 1.01, "B2GP-PLYP-D3(BJ)": 0.99, "CCSD(T)": 1.07}, {"member": "MoCl(OH) (X = OH, hydroxo)", "ωB97M-V": 1.44, "PBE0-D3(BJ)": 1.48, "r²SCAN-D4": 1.45, "B2GP-PLYP-D3(BJ)": 1.46, "CCSD(T)": 1.55}, {"member": "MoCl(OMe) (X = OMe, methoxo)", "ωB97M-V": 1.41, "PBE0-D3(BJ)": 1.45, "r²SCAN-D4": 1.41, "B2GP-PLYP-D3(BJ)": 1.39, "CCSD(T)": 1.49}, {"member": "MoCl(OEt) (X = OEt, ethoxo)", "ωB97M-V": 1.41, "PBE0-D3(BJ)": 1.45, "r²SCAN-D4": 1.41, "B2GP-PLYP-D3(BJ)": 1.4, "CCSD(T)": 1.5}], "agreement": {"margin": 0.05, "all methods": {"on_each_member's_sign": {"agree": 13, "disagree": 0}, "on_each_pair's_order": {"agree": 69, "disagree": 0, "too_close_to_tell": 9}}, "PBE0-D3(BJ) against ωB97M-V": {"on_each_member's_sign": {"agree": 13, "disagree": 0}, "on_each_pair's_order": {"agree": 71, "disagree": 0, "too_close_to_tell": 7}, "mean_difference": 0.00462, "mean_absolute_difference_as_percent_of_the_mean_size": 2.3, "mean_absolute_difference_in_changes_between_members_as_percent_of_their_mean_size": 8.6}, "r²SCAN-D4 against ωB97M-V": {"on_each_member's_sign": {"agree": 13, "disagree": 0}, "on_each_pair's_order": {"agree": 71, "disagree": 0, "too_close_to_tell": 7}, "mean_difference": -0.0338, "mean_absolute_difference_as_percent_of_the_mean_size": 2.5, "mean_absolute_difference_in_changes_between_members_as_percent_of_their_mean_size": 8.4}, "B2GP-PLYP-D3(BJ) against ωB97M-V": {"on_each_member's_sign": {"agree": 13, "disagree": 0}, "on_each_pair's_order": {"agree": 71, "disagree": 0, "too_close_to_tell": 7}, "mean_difference": -0.00538, "mean_absolute_difference_as_percent_of_the_mean_size": 1.8, "mean_absolute_difference_in_changes_between_members_as_percent_of_their_mean_size": 6.5}, "CCSD(T) against ωB97M-V": {"on_each_member's_sign": {"agree": 13, "disagree": 0}, "on_each_pair's_order": {"agree": 72, "disagree": 0, "too_close_to_tell": 6}, "mean_difference": 0.0869, "mean_absolute_difference_as_percent_of_the_mean_size": 5.4, "mean_absolute_difference_in_changes_between_members_as_percent_of_their_mean_size": 5.8}}}, {"quantity": "the peak of the total cross section for ionisation by electrons, in Å²", "methods_and_checks": ["The binary-encounter-Bethe (BEB) model, on PySCF's Hartree–Fock orbitals with its threshold moved to DFT's ionisation energy, or on G₀W₀'s levels from ωB97X-D3(BJ). Both have core potentials beyond Ne. On 1 measured peak cross section of a transition metal's compound, BEB on Hartree–Fock's levels is off by 0.30 Å² (2.0%), but that is too few to judge."], "members": [{"member": "MoCpCl (X = Cp)", "BEB on Hartree–Fock's levels": 18.9, "BEB on G₀W₀'s levels": 22.0}, {"member": "MoHCl (X = H)", "BEB on Hartree–Fock's levels": 9.05, "BEB on G₀W₀'s levels": 10.4}, {"member": "MoMeCl (X = Me)", "BEB on Hartree–Fock's levels": 11.6, "BEB on G₀W₀'s levels": 13.4}, {"member": "MoEtCl (X = Et)", "note": "MoEtCl has 1 further Mo–H contact at a bonding distance (2.01 Å).", "BEB on Hartree–Fock's levels": 14.1, "BEB on G₀W₀'s levels": 16.3}, {"member": "MoFCl (X = F)", "BEB on Hartree–Fock's levels": 8.64, "BEB on G₀W₀'s levels": 10.1}, {"member": "MoCl2 (X = Cl)", "BEB on Hartree–Fock's levels": 11.1, "BEB on G₀W₀'s levels": 12.7}, {"member": "MoClBr (X = Br)", "BEB on Hartree–Fock's levels": 11.9, "BEB on G₀W₀'s levels": 13.7}, {"member": "MoClI (X = I)", "BEB on Hartree–Fock's levels": 13.1, "BEB on G₀W₀'s levels": 14.9}, {"member": "MoCl(NH2) (X = NH2, amido)", "BEB on Hartree–Fock's levels": 10.9, "BEB on G₀W₀'s levels": 12.7}, {"member": "MoCl(NMe2) (X = NMe2, dimethylamido)", "BEB on Hartree–Fock's levels": 15.8, "BEB on G₀W₀'s levels": 18.4}, {"member": "MoCl(OH) (X = OH, hydroxo)", "BEB on Hartree–Fock's levels": 9.81, "BEB on G₀W₀'s levels": 11.5}, {"member": "MoCl(OMe) (X = OMe, methoxo)", "BEB on Hartree–Fock's levels": 12.3, "BEB on G₀W₀'s levels": 14.3}, {"member": "MoCl(OEt) (X = OEt, ethoxo)", "BEB on Hartree–Fock's levels": 14.7, "BEB on G₀W₀'s levels": 17.1}], "agreement": {"BEB on G₀W₀'s levels against BEB on Hartree–Fock's levels": {"on_each_member's_sign": {"agree": 13, "disagree": 0}, "on_each_pair's_order": {"agree": 77, "disagree": 0, "too_close_to_tell": 1}, "mean_difference": 1.97, "mean_absolute_difference_as_percent_of_the_mean_size": 15.8, "mean_absolute_difference_in_changes_between_members_as_percent_of_their_mean_size": 16.5}}}, {"quantity": "the mean static electronic polarisability, in Å³", "methods_and_checks": ["ωB97M-V without its VV10 term, in PySCF, with all electrons in x2c-TZVPPall and diffuse functions. The polarisability is the electronic part alone, from the dipole in small static fields. The check that follows covers only the members that are marked as within it. On 16 measured polarisabilities (of hydrides, halides, three metallocenes and OsO4), ωB97M-V is off by a mean of 0.31 Å³ (3.6%), which passes the limit of 6% that was set beforehand, as do its trends."], "members": [{"member": "MoCpCl (X = Cp)", "ωB97M-V": 15.3}, {"member": "MoHCl (X = H)", "ωB97M-V": 9.4}, {"member": "MoMeCl (X = Me)", "ωB97M-V": 11.5}, {"member": "MoEtCl (X = Et)", "note": "MoEtCl has 1 further Mo–H contact at a bonding distance (2.01 Å).", "ωB97M-V": 12.7}, {"member": "MoFCl (X = F)", "ωB97M-V": 8.49}, {"member": "MoCl2 (X = Cl)", "ωB97M-V": 10.7}, {"member": "MoClBr (X = Br)", "ωB97M-V": 11.9}, {"member": "MoClI (X = I)", "ωB97M-V": 14.1}, {"member": "MoCl(NH2) (X = NH2, amido)", "ωB97M-V": 10.7}, {"member": "MoCl(NMe2) (X = NMe2, dimethylamido)", "ωB97M-V": 15.0}, {"member": "MoCl(OH) (X = OH, hydroxo)", "ωB97M-V": 9.54}, {"member": "MoCl(OMe) (X = OMe, methoxo)", "ωB97M-V": 11.8}, {"member": "MoCl(OEt) (X = OEt, ethoxo)", "ωB97M-V": 13.5}]}]}